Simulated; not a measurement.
{"reaction": "RhCp(CO)(PEt3) → RhCp(PEt3) + CO", "what": "Loss of CO from carbonyl(cyclopentadienyl)(triethylphosphine)rhodium as a neutral molecule, in the gas", "ligands": {"Cp": "cyclopentadienyl", "CO": "carbonyl", "PEt3": "triethylphosphine"}, "about": "Each species is calculated as one uncharged molecule in vacuum, in its lowest form found, whatever its form in a real solid, liquid or vapour. Molecules are chosen to fill series, and some have never been made.", "series": ["Loss of CO from MCp(CO)(PEt3) as a neutral molecule, in the gas", "Loss of CO from RhCp(CO)Z (Z neutral) as a neutral molecule, in the gas"], "method": {"program": "The DFT code, in Gaussian basis sets, with all electrons and scalar relativity (X2C).", "structures": "Shapes, conformers and spins were searched with the learned potential OrbMol-v2. The lowest few of each spin were then relaxed in PBE0-D3(BJ), which also gave the harmonic vibrations. That used x2c-TZVPPall on C and H, and the energies' basis on other atoms.", "energies": "Single points on those structures, each with a search for lower electronic states, in x2c-TZVPPall (quadruple zeta from K on) with added diffuse functions, and with no counterpoise correction. Open shells are unrestricted, and so is a singlet where that lowers it. Each species has the spin that is lowest in ωB97M-V, which is the main method. ωB97M(2) is a double hybrid. Its second-order term can fail badly for a partly filled d shell, above all in the first row.", "CCSD(T)": "On restricted Hartree–Fock orbitals, in x2c-TZVPPall, plus MP2's change on going to x2c-QZVPPall with added diffuse functions. Hf to Hg instead have cc-pwCVTZ-PP and cc-pwCVQZ-PP, with core potentials. The valence is correlated, with any shells just under it, and the rest is frozen. It isn't extrapolated to a complete basis.", "thermal_terms": "An ideal gas at 1 bar, of rigid rotors with PBE0-D3(BJ)'s unscaled harmonic vibrations. The entropy of modes under about 100 cm⁻¹ is damped by Grimme's formula. Only one conformer counts, so entropies and free energies of floppy molecules are rough. All the methods share these terms, and the spin–orbit shift.", "charges_and_bond_orders": "Intrinsic charges and spin populations come from the DFT code's own form of intrinsic atomic orbitals, and bond orders are Wiberg–Mayer indices in similar orbitals.", "spin_orbit_coupling": "Its shift is that of self-consistent two-component PBE0, in a triple-zeta basis with spin–orbit core potentials on heavy atoms. A light degenerate radical has its first-order lowering instead, and a free F, Cl or Br atom has its hydride's shift plus that lowering (an atom's from the DFT code's built-in PBE atom)."}, "check_against_measurements": "This reaction counts as unchecked, as the check had too few cases like it. On 25 measured binding enthalpies of neutral ligands (mostly CO on transition metals, and amines and ethers on group 13), ωB97M-V is off by a mean of 13 kJ/mol (12%), and misses the marks that were set beforehand.", "check_of_the_search": "Of 139 random reactions that were searched again, with 2.5 times the effort and other random starts, 0 of 263 species and 2 of 32 saddles came out over 4 kJ/mol lower. The largest fall in a barrier was 41 kJ/mol (13%). The reaction enthalpies moved by a mean of 0.1 kJ/mol (0.04%). That leaves out 1 whose repeat hadn't ended.", "doubts": ["Some of these results are doubtful; see the notes after them."], "products_less_reactants": {"enthalpy_at_298_K_kJ_per_mol": {"ωB97M-V": 227.7, "PBE0-D3(BJ)": 261.1, "r²SCAN-D4": 278.2, "ωB97M(2)": 246.7, "CCSD(T)": 241.4}, "agreement": "The 5 values agree on its sign. They span 51 kJ/mol, or 22% of ωB97M-V's.", "its_parts_kJ_per_mol": {"ωB97M-V electronic energy": 240.3, "spin–orbit shift": -0.4, "PBE0-D3(BJ) zero-point energy": -14.5, "heating to 298 K": 2.3}, "PBE0-D3(BJ)_entropy_at_298_K_J_per_mol_K": 153, "ωB97M-V_Gibbs_energy_at_1_bar_kJ_per_mol": {"298 K": 182, "500 K": 150, "700 K": 117}, "D3(BJ)_dispersion's_part_of_PBE0's_value_kJ_per_mol": 13.1}, "the_broken_bond_in_PBE0-D3(BJ)": {"ligand": "CO", "distances_Å": {"Rh–C": 1.808}, "bond_order": 1.2, "relaxed_force_constant_N_per_m": 391, "ligand's_intrinsic_charge_e": -0.21, "ligand's_Bader_charge_e": -0.26, "electronic_energy_to_part_the_unrelaxed_fragments_kJ_per_mol": 296, "their_relaxation_afterwards_kJ_per_mol": {"the rest": -16, "the ligand": -5}}, "ceilings_on_the_rate": {"method": "A rough ceiling, as no path was searched: the equilibrium constant, times the rate at which the two products would rejoin if every collision of hard spheres 5 Å across did so, and at most kT/h. A barrier to rejoining, a change of spin or the need to line up makes the real rate lower, perhaps by powers of ten. It's the forward rate alone, in the high-pressure limit, so a small molecule at a reactor's pressure can be far slower, and a surface far faster. The rates aren't checked against measurements, and an error of 10 kJ/mol changes one 8-fold at 300 °C. The methods share their entropies, whose error can be tenfold too, and isn't in the spread.", "200 °C": {"log10_of_the_rate_per_s": {"ωB97M-V": -7.1, "PBE0-D3(BJ)": -10.8, "r²SCAN-D4": -12.7, "ωB97M(2)": -9.2, "CCSD(T)": -8.6}, "spread_across_methods_in_powers_of_ten": 5.6, "in_ωB97M-V": {"set_by": "the products' parting", "ΔH_kJ_per_mol": 227, "log10_of_the_prefactor_of_exp(−ΔH/RT)_per_s": 17.9}}, "300 °C": {"log10_of_the_rate_per_s": {"ωB97M-V": -2.7, "PBE0-D3(BJ)": -5.8, "r²SCAN-D4": -7.3, "ωB97M(2)": -4.5, "CCSD(T)": -4.0}, "spread_across_methods_in_powers_of_ten": 4.6, "in_ωB97M-V": {"set_by": "the products' parting", "ΔH_kJ_per_mol": 226, "log10_of_the_prefactor_of_exp(−ΔH/RT)_per_s": 17.9}}, "400 °C": {"log10_of_the_rate_per_s": {"ωB97M-V": 0.3, "PBE0-D3(BJ)": -2.2, "r²SCAN-D4": -3.6, "ωB97M(2)": -1.1, "CCSD(T)": -0.7}, "spread_across_methods_in_powers_of_ten": 3.9, "in_ωB97M-V": {"set_by": "the products' parting", "ΔH_kJ_per_mol": 225, "log10_of_the_prefactor_of_exp(−ΔH/RT)_per_s": 17.8}}}, "species": [{"species": "RhCp(CO)(PEt3)", "name": "carbonyl(cyclopentadienyl)(triethylphosphine)rhodium", "formula": "C12H20OPRh", "spin": "singlet", "spins_tried": ["singlet", "triplet"], "starts_relaxed": {"by the learned potential": 46, "by DFT, until clearly higher": 4}, "in_PBE0-D3(BJ)": {"bonds_to_the_centre": [{"ligand": "Cp", "count": 1, "binds": "by 5 of its 5 possible donor atoms", "distances_Å": {"Rh–C": [2.24, 2.279, 2.283, 2.301, 2.301]}, "sum_of_those_bonds'_orders": 0.91, "ligand's_intrinsic_charge_e": -0.49}, {"ligand": "CO", "count": 1, "distances_Å": {"Rh–C": 1.808}, "bond_order": 1.2, "relaxed_force_constant_N_per_m": 391, "ligand's_intrinsic_charge_e": -0.21}, {"ligand": "PEt3", "count": 1, "distances_Å": {"Rh–P": 2.225}, "bond_order": 0.69, "relaxed_force_constant_N_per_m": 217, "ligand's_intrinsic_charge_e": 0.35}], "angles_degrees": {"C–Rh–Cp": [141], "C–Rh–P": [86], "Cp–Rh–P": [133]}, "centre's_charge_e": {"intrinsic": 0.35, "Bader": 0.23}, "dipole_moment_D": 3.94, "highest_filled_level_eV": -5.11, "orbital_gap_eV": 4.74, "zero_point_energy_kJ_per_mol": 771.8, "entropy_at_298_K_J_per_mol_K": 579, "strongest_harmonic_infrared_bands_[cm⁻¹,km/mol]": [[771, 62], [793, 102], [2037, 867], [3048, 71], [3124, 92]], "atoms_Å": "Rh 0.000 0.000 0.000; C -1.314 -0.910 1.655; C -0.185 -1.728 1.480; C 0.982 -0.961 1.818; C 0.569 0.326 2.205; C -0.846 0.382 2.039; H -2.342 -1.192 1.494; H -0.193 -2.765 1.185; H 1.996 -1.329 1.820; H 1.205 1.133 2.530; H -1.469 1.238 2.249; C -0.569 1.307 -1.112; O -0.911 2.121 -1.856; C 2.891 -2.932 -2.471; C 2.146 -2.265 -1.327; P 1.077 -0.836 -1.759; C 2.197 0.300 -2.657; C 3.288 0.878 -1.772; C 0.022 -1.462 -3.119; C -0.935 -2.551 -2.667; H 3.562 -2.236 -2.978; H 3.499 -3.759 -2.100; H 2.207 -3.339 -3.217; H 2.841 -1.896 -0.570; H 1.499 -2.979 -0.813; H 2.617 -0.218 -3.523; H 1.558 1.098 -3.043; H 3.868 1.629 -2.310; H 2.852 1.347 -0.888; H 3.982 0.106 -1.433; H 0.655 -1.802 -3.943; H -0.533 -0.593 -3.479; H -1.619 -2.828 -3.471; H -1.525 -2.208 -1.815; H -0.401 -3.455 -2.364"}}, {"species": "RhCp(PEt3)", "name": "(cyclopentadienyl)(triethylphosphine)rhodium", "formula": "C11H20PRh", "spin": "singlet", "spins_tried": ["singlet", "triplet"], "electronic_energies_of_other_low_spins_over_this_one_kJ_per_mol": {"triplet": {"ωB97M-V": 3.1, "PBE0-D3(BJ)": -1.9, "r²SCAN-D4": -1.7, "ωB97M(2)": 22.5}}, "starts_relaxed": {"by the learned potential": 114, "by DFT, until clearly higher": 5}, "in_PBE0-D3(BJ)": {"bonds_to_the_centre": [{"ligand": "Cp", "count": 1, "binds": "by 5 of its 5 possible donor atoms", "distances_Å": {"Rh–C": [2.116, 2.257, 2.267, 2.295, 2.309]}, "sum_of_those_bonds'_orders": 1.27, "ligand's_intrinsic_charge_e": -0.48}, {"ligand": "PEt3", "count": 1, "distances_Å": {"Rh–P": 2.18}, "bond_order": 0.78, "relaxed_force_constant_N_per_m": 229, "ligand's_intrinsic_charge_e": 0.25}], "angles_degrees": {"Cp–Rh–P": [143]}, "centre's_charge_e": {"intrinsic": 0.22, "Bader": 0.1}, "dipole_moment_D": 3.19, "highest_filled_level_eV": -4.3, "orbital_gap_eV": 3.56, "zero_point_energy_kJ_per_mol": 743.9, "entropy_at_298_K_J_per_mol_K": 535, "strongest_harmonic_infrared_bands_[cm⁻¹,km/mol]": [[763, 59], [771, 116], [3039, 41], [3047, 63], [3119, 57]], "atoms_Å": "Rh 0.000 0.000 0.000; C -0.010 0.213 -2.105; C -0.565 1.459 -1.640; C 0.432 2.087 -0.888; C 1.632 1.295 -0.961; C 1.388 0.178 -1.770; H -0.511 -0.488 -2.755; H -1.566 1.819 -1.816; H 0.333 3.019 -0.352; H 2.572 1.547 -0.494; H 2.097 -0.581 -2.058; C -0.260 -0.260 2.515; C -0.885 -1.644 2.342; P -1.206 -1.735 0.537; C -0.833 -3.461 0.024; C 0.650 -3.782 0.056; C -3.038 -1.715 0.376; C -3.492 -1.525 -1.062; H -0.994 0.541 2.466; H 0.597 -0.131 1.769; H 0.288 -0.153 3.455; H -1.777 -1.782 2.959; H -0.171 -2.424 2.613; H -1.221 -3.568 -0.993; H -1.408 -4.146 0.656; H 0.844 -4.785 -0.330; H 1.209 -3.060 -0.541; H 1.048 -3.736 1.071; H -3.453 -2.632 0.808; H -3.381 -0.878 0.989; H -3.187 -2.360 -1.696; H -4.579 -1.445 -1.126; H -3.057 -0.614 -1.478"}}, {"species": "CO", "name": "carbon monoxide", "formula": "CO", "smiles": "[C-]#[O+]", "spin": "singlet"}], "notes_on_the_results": {"doubts": ["The methods disagree on the spin of RhCp(PEt3): the triplet is lower in PBE0-D3(BJ) and r²SCAN-D4. Every value is for the singlet."]}, "run_times": ["search over shapes, conformers and spins, with the learned potential OrbMol-v2, 3 runs (2 to 35 atoms): 11 to 656 s each on 4 vCPUs (AMD EPYC, Intel Xeon).", "PBE0-D3(BJ) relaxations and vibrations, in the DFT code, 2 runs (33 to 35 atoms): 1,257 to 1,439 s each on 16 vCPUs (AMD EPYC).", "single points in four functionals, with PBE0's charges and bond orders, in the DFT code, 3 runs (33 to 35 atoms): 302 to 662 s each on 16 vCPUs (AMD EPYC).", "PBE0-D3(BJ) relaxations and vibrations, in the DFT code (2 atoms): 6 s on 4 vCPUs (AMD EPYC).", "single points in four functionals, with PBE0's charges and bond orders, in the DFT code (2 atoms): 9 s on 4 vCPUs (AMD EPYC).", "PBE0 single points without and with spin–orbit coupling, in the DFT code, 2 runs (33 to 35 atoms): 29 to 38 s each on 16 vCPUs (AMD EPYC).", "CCSD(T) in a triple-zeta basis, and MP2 in a quadruple-zeta one, in the DFT code (35 atoms): 147 s on one H100.", "CCSD(T) in a triple-zeta basis, and MP2 in a quadruple-zeta one, in the DFT code (33 atoms): 120 s on one H200.", "PBE0 single points without and with spin–orbit coupling, in the DFT code (2 atoms): 3 s on 4 vCPUs (AMD EPYC).", "CCSD(T) in a triple-zeta basis, and MP2 in a quadruple-zeta one, in the DFT code (2 atoms): 3 s on 4 vCPUs (AMD EPYC).", "PBE0-D3(BJ) single points of the two unrelaxed fragments, in the DFT code (33 atoms): 63 s on 16 vCPUs (AMD EPYC)."]}